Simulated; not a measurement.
{"formula": "MgHfRuIr", "space_group": "F-43m", "property": "optical response and colour of a metal", "method": {"name": "r²SCAN", "program": "dft", "known_error": "In our tests on 21 metals, its reflectance near 633 nm missed the measured one by 4 percentage points in the median, but by 19 to 28 in copper, TiN and AuAl₂, and in an earlier test by 38 in VN."}, "notes": ["The spectrum is that of independent particles, without local fields or spin–orbit coupling. The free electrons' damping isn't calculated, but taken as 0.1 eV. The transitions between bands are smeared by 0.1 eV, and their lifetimes, which would smooth peaks and dips, are left out.", "A reflectance is a flat surface's at normal incidence, and the colour is that of its mirror reflection in daylight. They and ε are means over polarisations. The film is free-standing and has that mean ε, and the sunlight is AM1.5G. The sphere is far smaller than the wavelength, and a value for a range is a mean over photon energy. The dip is the lowest clear local minimum from 390 to 750 nm, and its place is only rough.", "The lowest plasmon is taken as the first energy at which ε₁ rises through zero with an ε₂ under 2, or under 5 if that zero is sharp. The strongest peak of energy loss can lie far higher. Over 8 eV ε₁ often grazes zero, so the plasmon can be many eV wide, and another zero could have counted. Its energy hasn't been tested against measurement."], "values": {"unscreened_plasma_energy_of_free_electrons_eV": 5.8, "lowest_plasmon_eV": 16.36, "interband_onset_eV": null, "reflectance_percent": {"450 nm": 36, "550 nm": 46, "633 nm": 56, "650 nm": 56}, "permittivity_at_633_nm": {"ε1": -4.0, "ε2": 17}, "dip_in_reflectance": {"wavelength_nm": 470, "reflectance_percent": 33}, "interband_ε2": {"0.5 eV": 43, "0.75 eV": 33, "1 eV": 13, "1.25 eV": 15, "1.5 eV": 17, "2 eV": 16, "3 eV": 13, "5 eV": 14}, "plasmonic_quality_−ε1/ε2_at_633_nm": 0.24, "colour_CIELAB": {"L*": 74, "a*": 8, "b*": 12, "C*": 15}, "sunlight_absorbed_by_an_opaque_piece_percent": 43, "daylight_through_a_10_nm_film_percent": 37, "absorption_of_a_small_sphere_in_water_um2_per_um3": {"400 to 700 nm": 16, "700 to 1350 nm": 7.0}, "mean_interband_ε2_from_800_to_2500_nm": 22}, "structure": {"cell": {"a": 6.334}, "sites": [["Mg", "4a", 0, 0, 0], ["Hf", "4b", 0.5, 0.5, 0.5], ["Ru", "4c", 0.25, 0.25, 0.25], ["Ir", "4d", 0.75, 0.75, 0.75]], "relaxed_in": "r²SCAN", "starting_structure": "a calculated one from the Alexandria database"}, "ground_state": {"method": "r²SCAN", "program": "dft", "energy_above_hull_meV_per_atom": 28, "magnetic_order": "none"}, "notes_on_the_results": {"notes": ["The mean ε₁ first rises through zero at 1.54 eV, but with an ε₂ of 18 that is too damped to count as a plasmon. The lowest zero that is sharp, or has little loss, is the plasmon at 16.36 eV.", "Up to 8 eV, the mean ε₂ of the transitions between bands has local peaks of 20 at 1.8 eV and 16 at 4.0 eV. It is already over 1 at 0.3 eV, the lowest energy that is looked at, so no onset is given. A clear window, in which it stays under 1 just above the plasmon, is looked for only where the plasmon lies under 5 eV.", "Between 0.5 and 5 eV, a small sphere of it in water absorbs with its most prominent peak at 2.32 eV, where its cross-section for each volume is 24 μm² per μm³ and ε is −0.32 + 9.3i. By 5 eV that cross-section has risen further, to 37. The sphere's plasmon needs ε₁ near −3.5 and a small ε₂."]}, "run_times": {"this_property": ["r²SCAN single point with independent-particle optics (4 atoms, 1,024 k-points, 70 bands, k·p interpolation between the k-points): 27 s on 4 vCPUs (AMD EPYC)."]}}